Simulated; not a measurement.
{"formula": "Ba2Sr5Bi3O2", "space_group": "I4/mmm", "property": "Bader charges", "method": {"name": "r²SCAN+rVV10, with Bader's analysis of the density", "program": "our DFT code", "known_error": "In our tests on over 100 crystals, our DFT code's and VASP's mean charges of an element differed by 0.01 e in the median, and by about 0.3 e at most, in perchlorates, where our DFT code's match a calculation with all the electrons."}, "notes": ["Sites are numbered by element in the order of the structure's list, and are given only where an element's atoms differ by 0.05 e or more.", "A Bader charge is not an oxidation state: in a salt it's usually smaller, and in an alloy it also counts how the atoms share the space.", "Our own script averages the atoms' charges, and gives any maximum of the density on a bond between two like atoms of a non-metal or metalloid to those atoms.", "Electrons between the atoms, as in an electride, count as an atom's unless the density has a maximum there.", "The values leave out spin–orbit coupling."], "caution": "The crystal's structure or ground state is in some doubt; see the notes after the results.", "structure": {"cell": {"a": 5.07, "c": 29.124}, "sites": [["Ba", "4e", 0, 0, 0.2035], ["Sr", "2a", 0, 0, 0], ["Sr", "8g", 0, 0.5, 0.0933], ["Bi", "2b", 0, 0, 0.5], ["Bi", "4e", 0, 0, 0.3273], ["O", "4e", 0, 0, 0.0846]], "relaxed_in": "r²SCAN+rVV10", "starting_structure": "a calculated one from the Alexandria database"}, "values": {"mean_charges_e": {"Ba": 1.16, "Sr": 1.37, "Bi": -2.03, "O": -1.55}, "charges_of_unlike_sites_e": {"Bi1": -2.08, "Bi2": -2.0}, "mean_basin_volumes_Å3": {"Ba": 33.5, "Sr": 20.0, "Bi": 57.1, "O": 17.9}}, "ground_state": {"method": "r²SCAN+rVV10", "program": "our DFT code", "energy_above_hull_meV_per_atom": 32, "magnetic_order": "ferromagnetic", "kind_of_order_is_decided_in_this_method": false}, "notes_on_the_results": {"notes": ["The remaining notes are on the crystal's structure and ground state.", "The magnetic order is undecided, since no order with opposed spins was tried. DFT often gives a metal weak moments that the real one lacks, so this one's may not be real."]}, "run_times": {"this_property": ["Our DFT code, r²SCAN+rVV10 single point with Bader charges (12 atoms, 256 k-points, spin-polarised): 53 s on 16 vCPUs (AMD EPYC)."]}}